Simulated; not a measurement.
{"formula": "CsLaNb2O7", "space_group": "P4/mmm", "property": "electric field gradients and quadrupole couplings", "method": {"name": "r²SCAN", "program": "dft", "known_error": "In our tests on 74 crystals, 83 quadrupole couplings of various elements lay typically 10% from the measured ones, and within 25% four times in five, though small ones can be far off."}, "notes": ["The gradients are for atoms at rest. Vzz is the tensor's principal value of largest size. A coupling is the size of eQVzz/h, for the isotope's tabulated quadrupole moment Q (Stone, IAEA, INDC(NDS)-0833, 2021). A site's number counts its element's sites in the structure's order.", "The remaining notes are on the crystal's structure and ground state.", "The gap in r²SCAN is typically 20 to 30% too narrow, by our tests."], "values": {"sites": {"Cs": {"Vzz_1e21_V_per_m2": 1.93, "asymmetry": 0.0, "isotope": "133Cs", "quadrupole_coupling_size_MHz": 0.16, "highest_NQR_line_MHz": 0.034}, "La": {"Vzz_1e21_V_per_m2": 3.7, "asymmetry": 0.0, "isotope": "139La", "quadrupole_coupling_size_MHz": 18.4, "highest_NQR_line_MHz": 3.95}, "Nb": {"Vzz_1e21_V_per_m2": -5.48, "asymmetry": 0.0, "Vzz_axis": "along c (towards a neighbouring O)", "isotope": "93Nb", "quadrupole_coupling_size_MHz": 42.4, "highest_NQR_line_MHz": 7.06}, "O1": {"Vzz_1e21_V_per_m2": -0.033, "asymmetry": 0.0, "isotope": "17O", "quadrupole_coupling_size_MHz": 0.02, "highest_NQR_line_MHz": 0.006}, "O2": {"Vzz_1e21_V_per_m2": -4.43, "asymmetry": 0.0, "isotope": "17O", "quadrupole_coupling_size_MHz": 2.74, "highest_NQR_line_MHz": 0.823}, "O3": {"Vzz_1e21_V_per_m2": -2.83, "asymmetry": 0.5, "isotope": "17O", "quadrupole_coupling_size_MHz": 1.75, "highest_NQR_line_MHz": 0.502}}}, "structure": {"cell": {"a": 3.902, "c": 11.356}, "sites": [["Cs", "1a", 0, 0, 0], ["La", "1b", 0, 0, 0.5], ["Nb", "2h", 0.5, 0.5, 0.3002], ["O", "1d", 0.5, 0.5, 0.5], ["O", "2h", 0.5, 0.5, 0.1441], ["O", "4i", 0, 0.5, 0.3372]], "relaxed_in": "r²SCAN", "starting_structure": "a measured one from the Crystallography Open Database"}, "ground_state": {"method": "r²SCAN", "program": "dft", "energy_above_hull_meV_per_atom": 10, "magnetic_order": "none"}, "notes_on_the_results": {"notes": ["By Löwdin's projections, Nb's d orbitals hold 3.06 electrons, and dxy + dx²−y² − (dxz + dyz)/2 − dz² is −0.25, with z along the axis of Vzz. These counts move charge from anions to cations, so they compare only between sites with like neighbours, and to about 0.03 electron. A positive imbalance makes Vzz more positive, but uneven p orbitals, which aren't counted, often outweigh it."]}, "run_times": {"this_property": ["r²SCAN single point with electric field gradients (11 atoms, 256 k-points): 10 s on 4 vCPUs (AMD EPYC).", "r²SCAN single point (11 atoms, 256 k-points): 13 s on 4 vCPUs (AMD EPYC).", "Together these used 92 vCPU-seconds."]}}